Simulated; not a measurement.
{"formula": "Rh2VSn", "space_group": "I4/mmm", "property": "relaxed structure and ground state", "method": {"name": "rVV10", "program": "VASP 6.6.1", "in_general": "The crystal is relaxed with density functional theory in VASP, a plane-wave PAW code, using rVV10, a nonlocal van der Waals functional, with spin. DFT starts from a learned potential's guess (PET-MAD or PET-OMat) where that lies near the starting structure, and from the starting structure too where the guess goes far. A few collinear magnetic orders are tried wherever a moment survives, and the relaxation keeps the starting symmetry unless such an order lowers it. All this is at 0 K, for perfectly ordered crystals, without zero-point energy, spin–orbit coupling or a Hubbard U. VASP gives the energies, forces and stresses, and our own optimiser moves the atoms and the cell, with the stress corrected for the finite cutoff.", "caveats": ["This functional's exchange is a GGA's, which makes a magnetic insulator's gap far too narrow, or closes it. In our test rev-vdW-DF2 gave NiCl₂ 1.0 eV, where HSE06 gave 4.2."]}, "notes": ["This functional's exchange is a GGA's, which makes a magnetic insulator's gap far too narrow, or closes it. In our test rev-vdW-DF2 gave NiCl₂ 1.0 eV, where HSE06 gave 4.2."], "caution": "Some of these results are doubtful; see the notes after them.", "structure": {"cell": {"a": 4.109, "c": 7.453}, "sites": [["Rh", "4d", 0, 0.5, 0.25], ["V", "2a", 0, 0, 0], ["Sn", "2b", 0, 0, 0.5]], "relaxed_in": "rVV10", "starting_structure": "a measured one from the Crystallography Open Database", "before_relaxation": {"space_group": "I4/mmm", "cell": {"a": 4.062, "c": 7.291}, "sites": [["Rh", "4d", 0, 0.5, 0.25], ["V", "2a", 0, 0, 0], ["Sn", "2b", 0, 0, 0.5]]}}, "values": {"volume_Å3_per_atom": 15.73, "density_g_per_cm3": 9.91, "formation_energy_eV_per_atom": -0.354, "band_gap_eV": 0.0, "magnetic_order": "ferromagnetic", "net_spin_moment_μB_per_formula_unit": 1.23, "largest_atomic_spin_moment_μB": 1.06}, "measured": ["Measured at an unlisted temperature: a = 4.062 Å and c = 7.291 Å (Suits, Solid State Communications 18, 423, 1976; COD 1522974). The relaxed volume is 4.6% larger."], "notes_on_the_results": {"notes": ["Relaxed Rh₂VSn: space group I4/mmm, 4 atoms in the primitive cell, 15.73 Å³ per atom, 9.91 g/cm³", "Neighbours: Rh has 4 V at 2.77 Å, 4 Sn at 2.77 Å and 4 Rh at 2.91 Å [cuboctahedron]. V has 8 Rh at 2.77 Å and 4 Sn at 2.91 Å [cuboctahedron]. Sn has 8 Rh at 2.77 Å and 4 V at 2.91 Å [cuboctahedron].", "Formation energy: −0.354 eV per atom, from fcc Rh (space group Fm-3m), bcc V (space group Im-3m) and grey Sn (space group Fd-3m).", "Magnetism: undecided, since the lowest states are too close to rank with confidence. One has opposed spins and no net moment, and the results here are for another, which is ferromagnetic, with a net moment of 1.23 μB per formula unit (μ₀M = 0.228 T). The moments within atomic spheres, whose radii are about 0.4 of each atom's shortest bond and so grow with it, are Rh 0.04, V 1.06 μB.", "This is the lowest state found from seven collinear starts. On the structure relaxed from parallel spins, rougher runs with fewer k-points give the states these energies in meV per V, by the share of V–V pairs that are opposed: parallel, 0; half at 4.11 Å, half at 4.73 Å and none at 7.45 Å, +3.5; none at 4.11 Å, all at 4.73 Å and none at 7.45 Å, +6.0; half at 4.11 Å, half at 4.73 Å and all at 7.45 Å, +6.3; all at 4.11 Å, half at 4.73 Å and all at 7.45 Å, +17.7. With each relaxed and with the full k-points, the best other state of short period lies 7.2 meV per V higher. An order that turns over less often, as with two layers up and two down, or unevenly, as with one spin in four, lies closer to parallel spins, at +3.8 meV per V with the full k-points, but isn't counted as the best other state. The list leaves out further states, from +24 up.", "Band gap (rVV10): none, so it is a metal. The density of states at the Fermi level, averaged over about 0.1 eV, is 1.00 per eV per atom. Its spin polarisation is 73%, in favour of the majority spin."]}, "run_times": {"this_calculation": ["VASP, rVV10 single point, 8 runs: from 23 s (4 atoms, 432 k-points, light settings) to 5.5 min (8 atoms, 1,000 k-points, spin-polarised) on 16 vCPUs, summing to 16 min.", "VASP, rVV10 single point, 3 runs (16 atoms, spin-polarised): from 4.8 min (108 k-points, light settings) to 23 min (500 k-points) on 32 vCPUs (AMD EPYC), summing to 32 min.", "The learned potential PET-OMat, finite-difference Hessian to precondition DFT's relaxation, 5 runs: from 8 s to 13 s (both of those: 4 atoms) on 4 vCPUs (AMD EPYC), summing to 50 s.", "VASP, rVV10 relaxation, 4 runs (spin-polarised, 3 steps): from 2.2 min (4 atoms, 7×7×7 k-mesh) to 21 min (8 atoms, 1,000 k-points) on 16 vCPUs, summing to 39 min.", "VASP, rVV10 relaxation (16 atoms, 500 k-points, spin-polarised, 3 steps): 51 min on 32 vCPUs (AMD EPYC).", "VASP, rVV10 single point with band energies (4 atoms, 2,000 k-points, bands at 199 k-points, spin-polarised): 2.9 min on 16 vCPUs (Intel Xeon).", "Together these used 60 vCPU-hours."]}}